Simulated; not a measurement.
{"formula": "RbTl2UCl6", "space_group": "R3", "property": "magnetic ordering temperature, exchange couplings and magnons", "method": {"name": "r²SCAN+U (U = 1 eV on uranium) fit to collinear orders' energies, with a classical Monte Carlo", "program": "The DFT code and UppASD 6.0.2", "known_error": "Our tests had too few crystals with such spins to give its error."}, "notes": ["These values belong to the calculated collinear order, which may well not be the real one, and another order would have others.", "The couplings are from the energies of collinear orders, with the relaxed crystal held. 10 runs were made, in cells of up to 40 atoms. The k-meshes have 12 to 18 points.", "The remaining notes are on the crystal's structure and ground state.", "The ground state's moments on uranium are the spins alone, without the orbital moments that spin–orbit coupling brings. The real moments on uranium, and their order, may be quite different, or they may vanish.", "In our tests on UO₂, CeO₂ and CeF₃, the gap in r²SCAN+U was about 1 to 3 eV too narrow (against the measured gaps in Chen and Kaltsoyannis, J. Phys. Chem. C 126, 11426, 2022; Lukens et al., Chemical Science, 2023; and Itoh et al., Journal of Luminescence, 2009).", "With spin–orbit coupling a gap in r²SCAN+U is usually too narrow, so it needn't be nearer the real one than the gap without.", "r²SCAN+U can choose the wrong magnetic order, or give one to a crystal that really has none."], "caution": "Some of these results are doubtful; see the notes after them.", "values": {"curie_temperature_K": null}, "structure": {"cell": {"a": 7.968, "c": 19.894}, "sites": [["Rb", "3a", 0, 0, 0], ["Tl", "3a", 0, 0, 0.212], ["Tl", "3a", 0, 0, 0.7219], ["U", "3a", 0, 0, 0.5104], ["Cl", "9b", 0.0047, 0.7348, 0.6006], ["Cl", "9b", 0.0614, 0.3439, 0.1068]], "relaxed_in": "r²SCAN+U (U = 1 eV on uranium)", "starting_structure": "a calculated one from the Alexandria database"}, "ground_state": {"method": "r²SCAN+U", "program": "dft", "energy_above_hull_meV_per_atom": 42, "magnetic_order": "ferromagnetic", "kind_of_order_is_decided_in_this_method": false}, "notes_on_the_results": {"notes": ["Because of the f moments of U, none of the figures below is given as a value.", "They are fitted to E = −Σ J e·e over pairs of unit vectors, so a positive J favours parallel spins. There are 2 couplings, out to 8.1 Å, which take in those of longer bonds. The fit misses the energies by 0.00 meV per spin, where those energies span 0.05 meV per spin. The spins are U 3.0 μB, by the orders' net moments. Spin–orbit coupling is left out, and the functional describes the f moments of U badly, so what follows may be far from the truth.", "No coupling reaches 0.01 meV, so its spins are as good as free, and there are no values.", "The remaining notes are on the crystal's structure and ground state.", "The magnetic order is undecided, since the lowest states are too close to rank with confidence. The spins lie 8.0 Å or more apart and hardly couple, so they would be paramagnetic at all but the lowest temperatures."]}, "run_times": {"this_property": ["r²SCAN+U single point, 8 runs (spin-polarised): from 25 s (20 atoms, 18 k-points) to 2.5 min (40 atoms, 12 k-points) on 16 vCPUs (Intel Xeon), summing to 9.6 min.", "r²SCAN+U single point, 2 runs (20 atoms, 16 k-points, spin-polarised): 71 to 93 s each on 4 vCPUs (Intel Xeon).", "Together these used 2.7 vCPU-hours."]}}